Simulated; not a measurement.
{"formula": "Sc4Co5Al", "space_group": "P4/mmm", "property": "electric field gradients and quadrupole couplings", "method": {"name": "r²SCAN", "program": "dft", "known_error": "In our tests on 74 crystals, none a known magnet or with a U, 83 quadrupole couplings lay typically 10% from the measured ones, but small ones can be far off, and in four salts with nearly degenerate d orbitals Fe's Mössbauer splittings were mostly 1.6 to 3 times too large."}, "notes": ["The gradients are for atoms at rest. Vzz is the tensor's principal value of largest size. A coupling is the size of eQVzz/h, for the isotope's tabulated quadrupole moment Q (Stone, IAEA, INDC(NDS)-0833, 2021). A site's number counts its element's sites in the structure's order.", "The gradients are those of the magnetic state, whose order, uneven filling of the orbitals or slight distortion can give a site a gradient or an asymmetry that the structure's symmetry forbids. Where it makes a site's atoms differ, the largest is given. An NQR line leaves out the hyperfine field of that order, which would split it.", "The remaining notes are on the crystal's structure and ground state.", "r²SCAN puts the magnetic metals Cr, Fe and Co too low in energy beside many of their compounds, so one that has been made can seem unstable, most of all where that element is among its competing phases.", "r²SCAN can give a metal moments that are too large, or that the real one lacks, and can choose the wrong order."], "values": {"sites": {"Sc1": {"Vzz_1e21_V_per_m2": 1.03, "asymmetry": 0.0, "isotope": "45Sc", "quadrupole_coupling_size_MHz": 5.48, "highest_NQR_line_MHz": 1.18}, "Sc2": {"Vzz_1e21_V_per_m2": 0.28, "asymmetry": 0.0, "isotope": "45Sc", "quadrupole_coupling_size_MHz": 1.48, "highest_NQR_line_MHz": 0.318}, "Co1": {"Vzz_1e21_V_per_m2": -0.75, "asymmetry": 0.0, "isotope": "59Co", "quadrupole_coupling_size_MHz": 7.65, "highest_NQR_line_MHz": 1.64}, "Co2": {"Vzz_1e21_V_per_m2": -0.39, "asymmetry": 0.0, "isotope": "59Co", "quadrupole_coupling_size_MHz": 3.96, "highest_NQR_line_MHz": 0.849}, "Co3": {"Vzz_1e21_V_per_m2": -2.27, "asymmetry": 0.0, "isotope": "59Co", "quadrupole_coupling_size_MHz": 23.1, "highest_NQR_line_MHz": 4.95}, "Al": {"Vzz_1e21_V_per_m2": -0.73, "asymmetry": 0.0, "Vzz_axis": "along c", "isotope": "27Al", "quadrupole_coupling_size_MHz": 2.59, "highest_NQR_line_MHz": 0.776}}}, "structure": {"cell": {"a": 3.112, "c": 15.163}, "sites": [["Sc", "2g", 0, 0, 0.1029], ["Sc", "2g", 0, 0, 0.3085], ["Co", "1c", 0.5, 0.5, 0], ["Co", "2h", 0.5, 0.5, 0.2052], ["Co", "2h", 0.5, 0.5, 0.4141], ["Al", "1b", 0, 0, 0.5]], "relaxed_in": "r²SCAN", "starting_structure": "a calculated one from the Alexandria database"}, "ground_state": {"method": "r²SCAN", "program": "dft", "energy_above_hull_meV_per_atom": 36, "magnetic_order": "antiferromagnetic"}, "notes_on_the_results": {"notes": ["By Löwdin's projections, Al's p orbital along the axis of Vzz holds 0.93 electrons, and the two across it 0.83 each on average. These counts move charge from anions to cations, so they compare only between sites with like neighbours, and to about 0.03 electron. In our tests an imbalance of under 0.2 electron followed the gradient poorly.", "At Sc1, Sc2, Co1, Co2 and Co3, a coarser mesh of k-points may change the gradient by up to a quarter, or by 0.04 × 10²¹ V/m² where it is small."]}, "run_times": {"this_property": ["r²SCAN single point with electric field gradients, 2 runs (20 atoms, spin-polarised): 78 s (288 k-points) and 2.5 min (800 k-points) on 16 vCPUs (AMD EPYC).", "r²SCAN single point (20 atoms, 288 k-points, spin-polarised): 1.7 min on 16 vCPUs (AMD EPYC).", "Together these used 87 vCPU-minutes."]}}